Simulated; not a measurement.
{"material": "amorphous SiO₂/largely crystalline HfO₂ with an oxide layer of 75% Sc and 25% Y", "family": "dipole layers between amorphous silica and largely crystalline hafnia", "design": {"dopant": "Y", "codopant": "Sc", "share": 75}, "added_cations_1e14_per_cm2": {"Sc": 5.44, "Y": 1.81}, "method": "Learned potentials made this structure. NEP89 quenched the two films, and PET-MAD relaxed them, and then, with every mass set to 25 u, melted the middle of the stack at 5000 K, held it at 3200 K for 4.5 ps, cooled it to 1400 K in 9 ps and then to 100 K, and relaxed it. r²SCAN at 500 eV (PAW, Γ point, dipole correction) then relaxed it for up to 12 steps, towards 0.12 eV/Å. Atoms tagged 0 stayed where the potentials put them, and those tagged 2 moved as one body. The undoped stacks' and crystalline oxides' values were calculated beforehand in the DFT code, with the same PAW files. A threshold shift is the vacuum step of a blank, which is the same stack with a layer of HfO₂, less this stack's.", "check_against_measurements": "This method missed its check: for six elements, differences between mean shifts were 0.32 V off, where 0.25 was allowed and predicting no change gives 0.44. That supports a large change's direction, and not its size. The other quantities are unchecked. Measured with Sc alone, in other stacks: −0.05 V for a whole film of its oxide, with fixed charge taken out (Adachi et al., ECS Transactions 11(4), 157, 2007). Measured with Y alone, in other stacks: −0.14 V for 0.1 nm of its oxide, and −0.22 V for 0.7 nm (Zheng et al., IEEE Transactions on Electron Devices, 2022).", "limits": "There is no silicon channel, gate metal or fixed charge, and the layer was put at the interface by hand. The potentials have no explicit long-range electrostatics. PET-MAD's energies favour large dipoles more than r²SCAN's do, so it probably exaggerates differences between layers. The slab's free faces can set its gap. The melt's height is fixed by an assumed volume for each oxide, which the added thickness mostly repeats.", "note": "This is one small glass. Its step scatters from glass to glass by 0.6 to 1.2 V, depending on the layer, so only the mean of many is a prediction. A state's shares are as the DFT code divides it among the atoms, and another division would give other shares.", "zero_of_the_shifts": "The blank only adds HfO₂ to HfO₂, which should shift nothing, yet its vacuum step lies 0.26 ± 0.05 V from that of the stack with no layer, for an unknown cause. So the zero of these shifts is unsure by about that much, and those from the blank were mostly more negative than the measured ones. This layer's mean shift is negative from the blank and positive from the stack with no layer, so the calculation doesn't show which way it moves a threshold.", "threshold_shift_of_all_cells_V": {"mean": -0.136, "standard_error": 0.066, "cells": 128, "mean_from_the_stack_with_no_layer": 0.129}, "r2SCAN": {"vacuum_step_hafnia_less_silica_eV": -1.315, "slab_gap_eV": 4.41, "highest_filled_state_shares": {"Si": 0.0, "O": 0.93, "Hf": 0.03, "Y": 0.0, "Sc": 0.04}, "lowest_empty_state_shares": {"Si": 0.0, "O": 0.39, "Hf": 0.6, "Y": 0.0, "Sc": 0.01}, "threshold_shift_V": -0.286, "largest_force_left_eV_per_angstrom": 0.073, "dopants": {"Sc": {"effective_coordination_number": 4.99, "oxygen_bond_angstrom": 2.087, "share_of_its_oxygens_on_Si": 0.41, "share_of_its_oxygens_on_Hf": 0.68}, "Y": {"effective_coordination_number": 5.36, "oxygen_bond_angstrom": 2.282, "share_of_its_oxygens_on_Si": 0.1, "share_of_its_oxygens_on_Hf": 0.8}}, "Si_O_Si_bridges": 43, "oxygens_on_one_Si": 10, "O_O_bonds": 0}, "structure_from_the_learned_potentials": {"cell_angstrom": [10.5, 10.5, 28.0], "elements": "Si Si Si Si O Si O O O O O O O O Si O Si O O O O Si Si O Si O Si Si O Si O Si O O Si O O Si Si O Si O O O Si O Si O O O O O O O O Si O O O Si O O O O O O Si O O O Si O O O O Hf Hf Hf O O Hf O Hf O Hf O O Hf O O Hf Hf O O Hf Hf O O Hf Hf O O O O Hf O O Hf O Hf O O Hf O O O O O O O Hf O O O O Hf Hf O O O O O Hf Hf O O O O O O O O Hf Hf Y O O Sc O Y Sc O Sc Sc Sc O Sc O O O O O O O", "tags": "10110101010010101001100110010000001010010001110011011111001011010101111012222222211112211112212111111122111221212121221211121121221112221212222211111111111111111111", "positions_angstrom": [[5.409, 9.945, 11.605], [0.029, 0.477, 6.149], [2.506, 2.203, 12.364], [1.266, 1.182, 9.787], [0.359, 4.674, 5.51], [9.252, 2.786, 11.064], [9.82, 3.483, 7.532], [8.646, 1.701, 12.083], [0.684, 6.24, 7.719], [8.455, 7.203, 11.108], [0.181, 1.954, 5.497], [3.672, 9.9, 7.801], [0.267, 7.421, 9.945], [10.15, 7.222, 5.52], [4.562, 3.94, 9.407], [7.643, 7.976, 5.598], [10.36, 6.083, 9.087], [6.54, 6.491, 7.396], [8.519, 3.264, 5.229], [4.636, 10.128, 10.197], [1.552, 8.724, 12.098], [5.299, 6.483, 8.408], [2.772, 0.63, 7.199], [7.409, 4.249, 15.057], [8.333, 8.799, 11.296], [7.267, 3.893, 7.451], [9.726, 9.904, 8.67], [5.475, 2.458, 11.785], [4.418, 3.445, 7.9], [9.18, 8.419, 6.025], [9.658, 9.838, 5.349], [4.358, 3.107, 6.33], [4.987, 6.878, 5.318], [2.139, 1.494, 8.428], [1.833, 4.707, 10.866], [1.559, 10.446, 6.357], [6.742, 9.051, 11.571], [0.732, 6.16, 6.089], [6.57, 6.749, 5.808], [5.203, 7.977, 8.997], [3.713, 6.039, 5.98], [9.44, 8.628, 7.644], [3.912, 6.239, 7.584], [5.352, 2.804, 10.222], [4.014, 9.064, 9.16], [1.952, 6.237, 11.487], [8.556, 4.02, 8.406], [9.779, 0.637, 7.593], [4.04, 2.75, 12.479], [10.108, 6.859, 13.707], [2.232, 6.563, 5.588], [0.082, 2.173, 10.294], [5.41, 5.329, 9.524], [5.824, 0.924, 12.06], [8.325, 3.202, 9.772], [9.708, 8.433, 14.074], [7.074, 5.351, 5.158], [8.817, 5.601, 8.729], [9.278, 4.103, 12.081], [9.993, 3.36, 5.92], [0.519, 4.832, 9.93], [2.347, 1.318, 10.993], [3.708, 4.437, 5.632], [0.642, 10.192, 9.484], [3.584, 1.677, 6.241], [1.704, 3.692, 12.167], [7.146, 3.866, 5.826], [3.086, 4.223, 10.002], [2.762, 8.232, 9.774], [8.708, 9.674, 9.937], [1.609, 7.778, 10.823], [5.812, 2.971, 5.596], [0.631, 0.545, 19.078], [0.651, 6.71, 22.789], [7.654, 6.71, 22.782], [4.154, 0.091, 21.312], [5.903, 2.756, 22.412], [7.654, 0.093, 21.313], [5.903, 4.226, 21.019], [9.406, 6.755, 20.826], [9.403, 2.756, 22.419], [9.85, 2.575, 14.822], [5.09, 1.193, 15.632], [4.06, 5.528, 19.179], [0.571, 9.728, 16.803], [5.905, 6.754, 20.826], [9.404, 4.227, 21.028], [0.725, 2.857, 16.177], [0.505, 9.216, 14.799], [4.479, 7.917, 18.252], [7.779, 9.28, 17.049], [7.654, 5.341, 21.309], [7.65, 3.904, 22.839], [0.692, 6.096, 19.019], [0.654, 5.343, 21.315], [9.205, 1.506, 18.647], [2.888, 6.339, 16.827], [7.744, 5.433, 19.225], [2.474, 1.402, 18.577], [2.524, 6.997, 18.649], [6.256, 0.182, 17.032], [2.224, 1.203, 13.574], [2.4, 1.507, 20.83], [2.402, 9.479, 21.028], [8.129, 2.583, 13.851], [2.119, 8.726, 17.542], [8.535, 8.415, 15.234], [0.652, 0.094, 21.315], [5.905, 1.504, 20.829], [5.913, 6.563, 18.734], [2.4, 6.758, 20.831], [7.695, 0.135, 19.181], [4.154, 5.342, 21.31], [6.198, 8.215, 16.165], [4.155, 6.708, 22.785], [3.041, 7.744, 14.388], [9.402, 9.478, 21.023], [4.154, 3.901, 22.838], [1.859, 4.254, 15.373], [5.904, 9.476, 21.022], [5.919, 1.21, 18.722], [7.449, 7.914, 18.496], [7.384, 2.59, 18.434], [0.653, 1.461, 22.79], [9.788, 3.152, 17.595], [9.292, 6.739, 18.598], [2.403, 2.755, 22.415], [3.96, 10.014, 15.392], [7.652, 9.152, 22.84], [0.65, 9.153, 22.84], [4.022, 5.544, 12.968], [2.129, 3.222, 17.996], [4.13, 8.043, 16.207], [2.402, 8.006, 22.416], [4.154, 9.15, 22.839], [0.654, 3.904, 22.842], [9.79, 8.485, 17.728], [7.654, 1.461, 22.789], [4.104, 0.336, 19.256], [4.153, 1.459, 22.784], [2.404, 4.228, 21.026], [9.403, 1.507, 20.832], [5.904, 8.004, 22.412], [9.402, 8.005, 22.412], [3.795, 4.305, 16.948], [6.035, 5.222, 17.249], [6.823, 1.382, 14.706], [5.423, 4.459, 14.019], [9.152, 9.151, 12.698], [1.981, 5.87, 13.912], [4.92, 7.218, 13.295], [6.49, 3.42, 12.598], [8.628, 5.935, 12.529], [7.142, 6.503, 15.489], [7.85, 4.186, 17.229], [9.26, 0.357, 16.985], [2.53, 9.636, 13.622], [6.866, 6.388, 13.44], [4.513, 2.079, 17.498], [4.572, 3.134, 15.189], [5.03, 6.31, 15.182], [4.417, 9.189, 12.644], [1.59, 1.035, 16.682], [8.754, 5.938, 16.837]]}, "structure_after_r2SCAN": {"cell_angstrom": [10.5, 10.5, 28.0], "elements": "Si Si Si Si O Si O O O O O O O O Si O Si O O O O Si Si O Si O Si Si O Si O Si O O Si O O Si Si O Si O O O Si O Si O O O O O O O O Si O O O Si O O O O O O Si O O O Si O O O O Hf Hf Hf O O Hf O Hf O Hf O O Hf O O Hf Hf O O Hf Hf O O Hf Hf O O O O Hf O O Hf O Hf O O Hf O O O O O O O Hf O O O O Hf Hf O O O O O Hf Hf O O O O O O O O Hf Hf Y O O Sc O Y Sc O Sc Sc Sc O Sc O O O O O O O", "tags": "10110101010010101001100110010000001010010001110011011111001011010101111012222222211112211112212111111122111221212121221211121121221112221212222211111111111111111111", "positions_angstrom": [[5.389, 9.982, 11.538], [0.029, 0.477, 6.149], [2.462, 2.223, 12.357], [1.261, 1.169, 9.773], [0.359, 4.674, 5.51], [9.247, 2.734, 10.983], [9.82, 3.483, 7.532], [8.647, 1.624, 11.965], [0.684, 6.24, 7.719], [8.439, 7.239, 10.978], [0.181, 1.954, 5.497], [3.672, 9.9, 7.801], [0.284, 7.444, 9.915], [10.15, 7.222, 5.52], [4.547, 3.944, 9.401], [7.643, 7.976, 5.598], [10.357, 6.098, 9.083], [6.54, 6.491, 7.396], [8.519, 3.264, 5.229], [4.681, 10.195, 10.109], [1.492, 8.775, 12.042], [5.299, 6.483, 8.408], [2.772, 0.63, 7.199], [7.578, 4.343, 14.822], [8.288, 8.818, 11.225], [7.267, 3.893, 7.451], [9.726, 9.904, 8.67], [5.44, 2.456, 11.756], [4.418, 3.445, 7.9], [9.18, 8.419, 6.025], [9.658, 9.838, 5.349], [4.358, 3.107, 6.33], [4.987, 6.878, 5.318], [2.139, 1.494, 8.428], [1.834, 4.743, 10.873], [1.559, 10.446, 6.357], [6.688, 9.032, 11.532], [0.732, 6.16, 6.089], [6.57, 6.749, 5.808], [5.21, 7.975, 9.005], [3.713, 6.039, 5.98], [9.44, 8.628, 7.644], [3.912, 6.239, 7.584], [5.315, 2.78, 10.191], [4.032, 9.077, 9.149], [1.979, 6.274, 11.49], [8.556, 4.02, 8.406], [9.779, 0.637, 7.593], [4.003, 2.724, 12.434], [9.983, 6.869, 13.62], [2.232, 6.563, 5.588], [0.084, 2.189, 10.201], [5.41, 5.328, 9.526], [5.808, 0.929, 12.072], [8.291, 3.176, 9.737], [9.631, 8.449, 13.978], [7.074, 5.351, 5.158], [8.817, 5.601, 8.729], [9.264, 4.026, 12.027], [9.993, 3.36, 5.92], [0.506, 4.868, 9.956], [2.299, 1.289, 11.014], [3.708, 4.437, 5.632], [0.642, 10.176, 9.477], [3.584, 1.677, 6.241], [1.68, 3.706, 12.141], [7.146, 3.866, 5.826], [3.074, 4.259, 9.989], [2.794, 8.253, 9.791], [8.663, 9.726, 9.896], [1.611, 7.794, 10.806], [5.812, 2.971, 5.596], [0.722, 0.414, 18.806], [0.745, 6.601, 22.516], [7.749, 6.6, 22.508], [4.248, -0.018, 21.038], [5.998, 2.646, 22.138], [7.748, -0.016, 21.04], [5.998, 4.117, 20.746], [9.5, 6.645, 20.553], [9.497, 2.646, 22.145], [9.97, 2.54, 14.624], [5.24, 1.213, 15.424], [4.161, 5.429, 18.887], [0.634, 9.691, 16.674], [5.999, 6.644, 20.553], [9.498, 4.117, 20.754], [0.862, 2.744, 15.958], [0.437, 9.206, 14.682], [4.424, 7.89, 18.199], [7.898, 9.23, 17.155], [7.748, 5.232, 21.035], [7.744, 3.794, 22.566], [0.789, 5.945, 18.79], [0.748, 5.234, 21.041], [9.295, 1.524, 18.399], [3.042, 6.277, 16.517], [7.821, 5.313, 18.926], [2.578, 1.285, 18.346], [2.623, 6.86, 18.401], [6.336, 0.101, 16.807], [2.147, 1.27, 13.597], [2.494, 1.397, 20.556], [2.497, 9.37, 20.754], [8.251, 2.63, 13.696], [2.204, 8.612, 17.254], [8.425, 8.448, 15.117], [0.746, -0.016, 21.041], [6.0, 1.394, 20.555], [6.052, 6.655, 18.388], [2.494, 6.648, 20.557], [7.788, 0.074, 18.916], [4.248, 5.232, 21.037], [6.354, 7.946, 16.652], [4.25, 6.599, 22.511], [3.005, 7.841, 14.312], [9.497, 9.368, 20.749], [4.249, 3.792, 22.564], [1.992, 4.164, 15.262], [5.999, 9.366, 20.749], [6.003, 1.163, 18.467], [7.712, 7.889, 18.692], [7.472, 2.532, 18.149], [0.747, 1.351, 22.516], [9.904, 3.123, 17.357], [9.402, 6.642, 18.41], [2.498, 2.646, 22.141], [4.136, 10.02, 15.204], [7.746, 9.042, 22.566], [0.745, 9.044, 22.566], [4.027, 5.546, 13.029], [2.204, 3.103, 17.836], [4.177, 8.13, 16.098], [2.496, 7.896, 22.142], [4.248, 9.041, 22.565], [0.748, 3.794, 22.568], [9.881, 8.402, 17.544], [7.748, 1.351, 22.515], [4.218, 0.232, 18.99], [4.247, 1.35, 22.51], [2.498, 4.118, 20.752], [9.497, 1.397, 20.559], [5.998, 7.894, 22.138], [9.497, 7.895, 22.139], [3.878, 4.21, 16.832], [6.088, 5.222, 16.927], [6.989, 1.433, 14.6], [5.59, 4.561, 13.912], [9.098, 9.183, 12.612], [2.055, 5.913, 13.993], [4.936, 7.282, 13.067], [6.486, 3.424, 12.503], [8.618, 5.915, 12.358], [7.297, 6.602, 15.293], [7.894, 4.199, 17.002], [9.347, 0.32, 16.809], [2.489, 9.661, 13.528], [6.861, 6.355, 13.192], [4.6, 2.031, 17.288], [4.775, 3.184, 15.05], [5.24, 6.781, 14.937], [4.334, 9.227, 12.5], [1.732, 0.927, 16.449], [8.816, 5.97, 16.619]]}, "run_times": ["melt and quench of 2 cells with the learned potential PET-MAD, 64 runs (164 atoms): 3,015 to 5,520 s each on 4 vCPUs (AMD EPYC, Intel Xeon).", "r²SCAN relaxation, 128 runs (164 atoms): 101 to 997 s each on 16 vCPUs (AMD EPYC, Intel Xeon).", "HSE06 single point, 4 runs (164 atoms): 421 to 898 s each on 16 vCPUs (AMD EPYC, Intel Xeon)."]}